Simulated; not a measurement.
{"formula": "Sr2Cu3O4Cl2", "space_group": "I4/mmm", "property": "band gap and magnetic moments under pressure", "method": {"name": "r²SCAN, from cells of slightly less and more volume with the shape and atoms relaxed, at 0 K", "program": "dft", "known_error": "In our tests of r²SCAN on nine mostly stiff crystals without moments, the gap's dE/d ln V was on average 1.0 eV from the measured one and its dE/dP 7 meV per GPa, though a soft crystal's error per GPa can be many times that, and those tests say nothing of a magnet's slopes."}, "notes": ["The remaining notes are on the crystal's structure and ground state.", "r²SCAN can choose the wrong magnetic order, or give one to a crystal that really has none."], "caution": "Some of these results are doubtful; see the notes after them.", "values": {"gap_slope_with_pressure_meV_per_GPa": 32.5, "gap_slope_with_log_volume_eV": -1.41, "least_direct_gap_slope_with_log_volume_eV": -0.75, "log_moment_slope_with_log_volume": 0.01, "hydrostatic_bulk_modulus_GPa": 43.4}, "structure": {"cell": {"a": 5.442, "c": 12.76}, "sites": [["Sr", "4e", 0, 0, 0.3622], ["Cu", "2a", 0, 0, 0], ["Cu", "4c", 0, 0.5, 0], ["O", "8h", 0.2515, 0.2515, 0], ["Cl", "4d", 0, 0.5, 0.25]], "relaxed_in": "r²SCAN", "starting_structure": "a measured one from the Crystallography Open Database"}, "ground_state": {"method": "r²SCAN", "program": "dft", "energy_above_hull_meV_per_atom": 23, "band_gap_eV": 0.18, "magnetic_order": "ferrimagnetic", "kind_of_order_is_decided_in_this_method": false}, "notes_on_the_results": {"notes": ["With 1% less and more volume (steps of 0.01 in ln V), and the shape and atoms relaxed, in the same magnetic order, the pressure changes by +0.44 and −0.43 GPa, which is a bulk modulus of 43.4 GPa. Each 1% of volume changes a by 0.07% and c by 0.87%.", "The r²SCAN gap changes by +14 meV when squeezed and by −14 meV when stretched, so dE/d ln V is −1.41 eV and dE/dP is 32.5 meV per GPa.", "The least direct gap changes by +7 meV when squeezed and by −8 meV when stretched, so its dE/d ln V is −0.75 eV and its dE/dP is 17.4 meV per GPa.", "The integral of the spin density's size, which is 0.22 μB per atom, changes by −0.01% when squeezed and by +0.01% when stretched, so d ln m/d ln V is 0.01. The net moment doesn't change.", "A slope of under 1 eV in the volume is within the method's error, so even its sign is unsure.", "The remaining notes are on the crystal's structure and ground state.", "The magnetic order is undecided, since the lowest states are too close to rank with confidence.", "Without a U, the gap in r²SCAN of a compound with moments on an open d shell can be several times too narrow."]}, "run_times": {"this_property": ["r²SCAN relaxation in a fixed cell, 6 runs (11 atoms, 200 k-points, spin-polarised): from 14 s (2 steps) to 26 s (3 steps) on 16 vCPUs (AMD EPYC), summing to 1.8 min.", "r²SCAN single point with band energies, 3 runs (11 atoms, 200 k-points, bands at 117 k-points, spin-polarised): 16 to 19 s each on 16 vCPUs (AMD EPYC), summing to 53 s.", "Together these used 43 vCPU-minutes."]}}